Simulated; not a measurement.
{"title": "Ga dissolved in MoP", "series": ["Ga in conducting borides, oxides and phosphides, between the sites", "Ga in conducting borides, oxides and phosphides, on a metal's site", "Ga in conducting borides, oxides and phosphides, on a non-metal's site", "Guests in MoP, between the sites", "Guests in MoP, on the Mo site", "Guests in MoP, on the P site"], "method": "Plane-wave PAW DFT in our DFT code, in a neutral periodic cell of the ideal crystal, of fixed size, at 0 K, with no zero-point energy or spin–orbit coupling. The learned potential PET-OMat-S 1.0 proposed starting structures, and gives none of the values. r²SCAN relaxed them with quicker settings: a 2×2×2 k-mesh, a smearing of 0.2 eV, coarser grids, larger cores for a host's late metals, and plane waves that fade out around 390 eV. r²SCAN's energies are single points at those structures, on a 5×5×5 mesh (interpolated from a coarser one) with that cutoff at 450 eV and a search for lower electronic and magnetic states, and are extrapolated from a smearing of 0.1 eV to none. PBEsol, RPBE and optB86b-vdW gave single points on the coarse mesh, with spin only where r²SCAN has moments and with those structures stretched to each one's own lattice, and take r²SCAN's correction for the mesh.", "definitions": "A solution energy is that of putting one guest atom in the crystal, and is positive where that costs energy. The guest comes from orthorhombic (α) Ga. A removed host atom goes to a reservoir at either of two limits. Each is where the host meets that pure element (body-centred cubic Mo; black P) or, if that comes first, where the other element's vacancies cost nothing. Each method has its own limits, which are named as in r²SCAN. These are outer bounds, which ignore antisites, the host's other compounds and any that the guest would form. A relaxation volume is by how much the defect would swell the crystal at a fixed shape (which the bulk modulus also assumes), from the cell's pressure. The strain energy is roughly what that swelling would take off the solution energy, and hasn't been taken off. A route's highest saddle includes the making of any vacancy, and so is its activation energy in equilibrium, along its easiest direction. Routes and sites that aren't listed aren't compared, and may be lower.", "known_errors": "These solution energies haven't been checked against measurements. Interstitials' barriers in compounds haven't been checked against measurements. In compounds, activation energies were on average 51% off the measured ones, and 9 of 10 were too high. That misses our mark for the values. In tests, a final mesh 1.6 times as dense moved 9 solution energies by 0.03 eV on average (0.9% of their size, and 0.06 eV at most). Cells of twice the size moved 15 solution energies by 0.05 eV on average (1.4% of their size, and 0.19 eV at most). VASP in our DFT code's place moved 9 solution energies by 0.01 eV on average (0.3% of their size, and 0.03 eV at most).", "doubts": ["Some of these results are doubtful; see the notes after them."], "host": {"name": "MoP", "structure": "WC type", "space_group": "P-6m2 (187)", "r²SCAN lattice constants, Å": [3.236, 3.236, 3.181], "r²SCAN bulk modulus, GPa": 233, "supercell": "128 sites, at least 12.73 Å from their images", "formation energy, eV per atom": {"r²SCAN": -0.71, "PBEsol": -0.76, "RPBE": -0.63, "optB86b-vdW": -0.69}, "r²SCAN mean Bader charges, e": {"Mo": 0.81, "P": -0.81}, "r²SCAN chemical potentials, in eV from the pure elements'": {"Mo-rich": {"Mo": 0.0, "P": -1.41}, "P-rich": {"Mo": -1.41, "P": 0.0}}}, "sites": {"on the Mo site": {"solution energy, eV": {"against pure Mo": {"r²SCAN": 3.6, "PBEsol": 3.53, "RPBE": 3.38, "optB86b-vdW": 3.45}, "Mo-rich": {"r²SCAN": 3.6, "PBEsol": 3.53, "RPBE": 3.38, "optB86b-vdW": 3.45}, "P-rich": {"r²SCAN": 2.19, "PBEsol": 2.0, "RPBE": 2.13, "optB86b-vdW": 2.08}}, "agreement": "r²SCAN, PBEsol, RPBE and optB86b-vdW put its value against pure Mo from 3.38 to 3.60 eV, a spread of 6% of r²SCAN's value.", "in r²SCAN": {"guest's nearest atoms' distances, Å": {"P": [2.52, 2.53, 2.53, 2.53, 2.54, 2.54], "Mo": [3.18, 3.19, 3.23, 3.23, 3.24, 3.25, 3.25, 3.26]}, "guest's Bader charge, e": 0.81, "guest's Bader volume, Å³": 11.9, "guest's moment, μB": 0.0, "relaxation volume, Å³": 4.6, "those distances in the perfect crystal, Å": {"P": [2.45, 2.45, 2.45, 2.45, 2.45, 2.45], "Mo": [3.18, 3.18]}, "guest's distance from the site, Å": 0.02, "largest move of a host atom, Å": 0.09, "strain energy of the fixed cell, eV": 0.01, "atoms around the guest (x y z from it, Å)": "P -1.64 -0.96 1.66; P -1.64 -0.96 -1.66; P 0.02 1.91 1.66; P 0.02 1.91 -1.66; P 1.67 -0.96 1.65; P 1.67 -0.95 -1.66; Mo 0.02 0.00 3.18; Mo 0.02 0.00 -3.19; Mo -3.23 0.00 0.00; Mo -1.61 2.80 0.00; Mo -1.60 -2.81 0.00; Mo 1.64 2.81 0.00; Mo 1.63 -2.81 0.00; Mo 3.26 0.00 0.00"}}, "on the P site": {"solution energy, eV": {"against pure P": {"r²SCAN": 1.58, "PBEsol": 1.59, "RPBE": 1.49, "optB86b-vdW": 1.51}, "Mo-rich": {"r²SCAN": 0.16, "PBEsol": 0.07, "RPBE": 0.23, "optB86b-vdW": 0.14}, "P-rich": {"r²SCAN": 1.58, "PBEsol": 1.59, "RPBE": 1.49, "optB86b-vdW": 1.51}}, "agreement": "r²SCAN, PBEsol, RPBE and optB86b-vdW put its value against pure P from 1.49 to 1.59 eV, a spread of 6% of r²SCAN's value.", "in r²SCAN": {"guest's nearest atoms' distances, Å": {"Mo": [2.53, 2.53, 2.53, 2.53, 2.53, 2.53], "P": [3.14, 3.14, 3.22, 3.22, 3.22, 3.22, 3.22, 3.22]}, "guest's Bader charge, e": -0.11, "guest's Bader volume, Å³": 13.7, "guest's moment, μB": 0.0, "relaxation volume, Å³": 2.9, "those distances in the perfect crystal, Å": {"Mo": [2.45, 2.45, 2.45, 2.45, 2.45, 2.45], "P": [3.18, 3.18]}, "guest's distance from the site, Å": 0.0, "largest move of a host atom, Å": 0.08, "strain energy of the fixed cell, eV": 0.0, "atoms around the guest (x y z from it, Å)": "Mo 0.00 -1.93 1.63; Mo 1.67 0.96 1.63; Mo 1.67 0.97 -1.63; Mo -1.67 0.97 1.63; Mo -1.67 0.97 -1.63; Mo 0.00 -1.93 -1.63; P 0.00 0.00 -3.14; P 0.00 0.00 3.14; P 1.60 -2.79 0.00; P 3.22 0.01 0.00; P -1.61 -2.79 0.00; P 1.61 2.79 0.00; P -3.22 0.01 0.00; P -1.62 2.79 0.00"}}, "added, as an interstitial": {"solution energy, eV": {"r²SCAN": 5.43, "PBEsol": 5.49, "RPBE": 5.5, "optB86b-vdW": 5.49}, "agreement": "r²SCAN, PBEsol, RPBE and optB86b-vdW put it from 5.43 to 5.50 eV, a spread of 1% of r²SCAN's value.", "in r²SCAN": {"form": "The guest lies off the sites, 1.87 Å from the nearest.", "guest's nearest atoms' distances, Å": {"P": [2.16, 2.16, 2.16], "Mo": [2.52, 2.52, 2.52, 2.52, 2.52, 2.53]}, "guest's Bader charge, e": 0.16, "guest's Bader volume, Å³": 10.2, "guest's moment, μB": 0.0, "relaxation volume, Å³": 16.7, "atoms around the guest (x y z from it, Å)": "P 1.87 1.09 0.00; P -0.01 -2.16 0.00; P -1.87 1.08 0.00; Mo 1.68 -0.97 -1.61; Mo 0.00 1.95 -1.61; Mo -1.69 -0.97 -1.61; Mo 1.69 -0.97 1.61; Mo 0.00 1.95 1.61; Mo -1.69 -0.97 1.61", "strain energy of the fixed cell, eV": 0.11}}}, "compared": {"Mo-rich": {"lowest of these sites": {"r²SCAN": "P site", "PBEsol": "P site", "RPBE": "P site", "optB86b-vdW": "P site"}, "each route's highest saddle over the guest on its lowest site, eV": {"as an interstitial": {"r²SCAN": 6.2, "PBEsol": 6.23, "RPBE": 6.03, "optB86b-vdW": 6.2}, "by Mo vacancies": {"r²SCAN": 9.06, "PBEsol": 9.26, "RPBE": 8.33, "optB86b-vdW": 8.76}, "by P vacancies": {"r²SCAN": 3.75, "PBEsol": 3.61, "RPBE": 3.36, "optB86b-vdW": 3.67}}, "lowest of these routes": {"r²SCAN": "by P vacancies", "PBEsol": "by P vacancies", "RPBE": "by P vacancies", "optB86b-vdW": "by P vacancies"}}, "P-rich": {"lowest of these sites": {"r²SCAN": "P site", "PBEsol": "P site", "RPBE": "P site", "optB86b-vdW": "P site"}, "each route's highest saddle over the guest on its lowest site, eV": {"as an interstitial": {"r²SCAN": 4.79, "PBEsol": 4.71, "RPBE": 4.77, "optB86b-vdW": 4.83}, "by Mo vacancies": {"r²SCAN": 4.82, "PBEsol": 4.68, "RPBE": 4.57, "optB86b-vdW": 4.65}, "by P vacancies": {"r²SCAN": 5.16, "PBEsol": 5.13, "RPBE": 4.61, "optB86b-vdW": 5.05}}, "lowest of these routes": {"r²SCAN": "as an interstitial", "PBEsol": "by Mo vacancies", "RPBE": "by Mo vacancies", "optB86b-vdW": "by Mo vacancies"}}}, "notes_on_the_results": {"doubts": ["The route by Mo vacancies has doubts, which its own record lists."]}, "run_times": ["r²SCAN relaxation of the perfect supercell, in our DFT code (128 atoms): 72 s on 16 vCPUs (AMD EPYC).", "r²SCAN single points at the full cutoff, on the fine mesh with a search for lower electronic states, and on the coarse mesh, in our DFT code (128 atoms): 1,116 s on 16 vCPUs (Intel Xeon).", "single points in PBEsol, RPBE, optB86b-vdW, in our DFT code (128 atoms): 131 s on 8 vCPUs (AMD EPYC).", "relaxations of a reference crystal or molecule in each functional, in our DFT code, 8 runs (1 to 8 atoms): 5 to 183 s each on 8 vCPUs (AMD EPYC).", "a search for single sites' forms with the learned potential PET-OMat-S 1.0, which only proposes structures, 2 runs (128 atoms): 45 to 61 s each on 4 vCPUs (AMD EPYC, Intel Xeon).", "r²SCAN relaxations of one site, in our DFT code, 2 runs (128 atoms): 132 to 209 s each on 8 vCPUs (AMD EPYC 9755).", "r²SCAN single points at the full cutoff, on the fine mesh with a search for lower electronic states, and on the coarse mesh, in our DFT code, 5 runs (128 to 129 atoms): 33 to 42 s each on one H100.", "single points in PBEsol, RPBE, optB86b-vdW, in our DFT code, 3 runs (128 to 129 atoms): 13 to 30 s each on one H100.", "a search for forms and paths with the learned potential PET-OMat-S 1.0, which only proposes structures (129 atoms): 559 s on 8 vCPUs (Intel Xeon).", "a stretch of the search for the lowest path, which is many r²SCAN relaxations and elastic bands, in our DFT code (129 atoms): 115 s on one H100."]}